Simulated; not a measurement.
{"formula": "SrMo2O5(SeO3)2", "space_group": "P-1", "property": "phonon spectrum", "method": {"name": "harmonic phonons by finite displacements in r²SCAN+rVV10", "program": "The DFT code for the forces and phonopy 4.13 for the interpolation, with our own scripts for the force constants and sums", "known_error": "In our tests of r²SCAN on insulators without moments, the highest optical frequency at Γ, without any longitudinal shift, was typically 1.3% from the measured one (91 crystals) and the entropy at 298 K 1.2% (62), with nine in ten within about 6 and 4%, but one soft polar mode was 30% too low."}, "notes": ["The force constants are from frozen waves at 8 distinct wavevectors, on a superlattice that is at least 15 Å across.", "The LO–TO splitting is from Born charges and ε∞ found by perturbation theory with r²SCAN.", "The optical frequencies at Γ are without the shift of the longitudinal modes.", "The sums over the modes are given whether or not the crystal survives to each temperature, and leave out anharmonicity and thermal expansion.", "An instability between the calculated wavevectors could be missed, as could a weak one to a uniform strain.", "The Debye temperature is that of a Debye spectrum with the same mean frequency, and can lie far from the usual one, which rests on the sound waves.", "The dispersion's lines are in the reciprocal axes of the conventional cell, and run from Γ up to the wave that doubles the primitive cell. A point with * is interpolated, which is least sure for the lowest branches, and can make a real mode imaginary. At ζ = 0 the longitudinal modes have their shift for that direction. Only the lowest and the highest modes are listed, and … stands for the rest.", "Wavevectors q are in the reciprocal axes of the conventional cell.", "The remaining notes are on the crystal's structure and ground state.", "The gap in r²SCAN+rVV10 is typically 20 to 30% too narrow, by our tests."], "structure": {"cell": {"a": 7.782, "b": 8.14, "c": 8.801, "alpha": 83.16, "beta": 65.33, "gamma": 66.4}, "sites": [["Sr", "2i", 0.0748, 0.2241, 0.4748], ["Mo", "2i", 0.2232, 0.9664, 0.0503], ["Mo", "2i", 0.2301, 0.3736, 0.8031], ["Se", "2i", 0.256, 0.5508, 0.1455], ["Se", "2i", 0.2687, 0.7699, 0.6843], ["O", "2i", 0.0984, 0.5217, 0.0647], ["O", "2i", 0.1063, 0.9027, 0.8713], ["O", "2i", 0.1199, 0.7809, 0.1948], ["O", "2i", 0.14, 0.6293, 0.7153], ["O", "2i", 0.1703, 0.4846, 0.3384], ["O", "2i", 0.1864, 0.8967, 0.5476], ["O", "2i", 0.2335, 0.1691, 0.9248], ["O", "2i", 0.2598, 0.0296, 0.2091], ["O", "2i", 0.2769, 0.2803, 0.6176], ["O", "2i", 0.4506, 0.802, 0.9293], ["O", "2i", 0.4537, 0.3881, 0.7779]], "relaxed_in": "r²SCAN+rVV10", "starting_structure": "a measured one from the Crystallography Open Database"}, "values": {"has_imaginary_modes": false, "highest_frequency_cm-1": 993, "optical_frequencies_at_gamma_cm-1": [71, 75, 85, 91, 97, 107, 109, 110, 112, 115, 120, 124, 126, 126, 134, 138, 139, 150, 152, 156, 166, 168, 174, 176, 178, 182, 185, 187, 190, 190, 191, 205, 206, 207, 216, 225, 239, 246, 256, 262, 262, 265, 271, 279, 291, 292, 299, 317, 318, 328, 329, 338, 347, 354, 365, 367, 377, 382, 387, 389, 389, 404, 408, 464, 468, 473, 480, 533, 535, 550, 563, 574, 605, 643, 643, 686, 720, 725, 743, 808, 809, 858, 866, 871, 875, 903, 910, 926, 938, 950, 970, 970, 987], "highest_longitudinal_frequency_at_gamma_cm-1": 991, "frequencies_at_zone_boundary_cm-1": {"q = (1/2, 0, 1/2)": [29, 58, 62, 77, 80, 84, 91, 91, 94, 99, 101, 109, 116, 119, 124, 126, 131, 133, 138, 147, 154, 157, 160, 165, 168, 173, 173, 176, 181, 182, 183, 190, 196, 198, 199, 206, 212, 214, 225, 242, 243, 245, 259, 268, 272, 278, 285, 294, 296, 302, 317, 319, 328, 328, 340, 349, 350, 369, 371, 374, 383, 385, 387, 394, 400, 408, 464, 469, 475, 486, 537, 542, 543, 563, 585, 630, 641, 644, 707, 725, 734, 750, 803, 820, 861, 871, 875, 882, 905, 925, 927, 927, 962, 974, 974, 991], "q = (1/2, 0, 0)": [31, 42, 53, 75, 77, 84, 88, 92, 101, 112, 112, 116, 118, 120, 121, 131, 131, 133, 138, 139, 139, 146, 153, 164, 171, 173, 174, 178, 181, 183, 185, 190, 196, 197, 201, 207, 209, 213, 225, 243, 243, 245, 260, 265, 267, 276, 288, 292, 293, 299, 314, 319, 327, 330, 339, 346, 352, 366, 373, 379, 381, 386, 387, 396, 401, 406, 469, 472, 474, 481, 532, 536, 550, 570, 578, 640, 643, 656, 689, 716, 723, 751, 804, 816, 859, 867, 871, 875, 910, 911, 930, 943, 961, 971, 974, 988], "q = (0, 0, 1/2)": [39, 45, 49, 73, 80, 82, 88, 95, 97, 101, 103, 107, 116, 117, 119, 125, 134, 134, 143, 149, 153, 154, 157, 161, 163, 168, 175, 181, 182, 183, 189, 192, 200, 204, 205, 206, 210, 224, 226, 244, 246, 254, 264, 264, 267, 274, 278, 289, 295, 301, 318, 319, 326, 328, 339, 349, 355, 367, 367, 376, 382, 385, 389, 390, 404, 407, 462, 468, 474, 486, 539, 542, 545, 556, 580, 610, 643, 643, 718, 719, 727, 759, 810, 815, 868, 873, 873, 884, 906, 910, 927, 948, 960, 971, 976, 988], "q = (0, 1/2, 0)": [43, 52, 60, 63, 72, 78, 79, 82, 104, 104, 108, 110, 120, 120, 124, 126, 128, 129, 137, 141, 146, 155, 158, 162, 166, 173, 176, 177, 178, 182, 186, 192, 199, 202, 203, 207, 210, 218, 219, 224, 247, 259, 269, 269, 276, 276, 284, 286, 297, 301, 320, 332, 337, 342, 344, 351, 356, 364, 375, 377, 383, 384, 390, 404, 404, 406, 471, 472, 482, 485, 535, 535, 546, 550, 586, 593, 664, 675, 703, 720, 734, 762, 817, 833, 858, 868, 874, 874, 910, 913, 919, 954, 956, 961, 982, 989], "q = (0, 1/2, 1/2)": [44, 60, 63, 65, 71, 73, 80, 81, 91, 94, 108, 114, 119, 120, 127, 128, 136, 137, 139, 142, 149, 153, 154, 160, 163, 170, 172, 174, 183, 184, 190, 191, 198, 200, 207, 210, 212, 216, 220, 224, 246, 256, 266, 270, 275, 280, 284, 286, 298, 303, 324, 325, 340, 342, 345, 346, 355, 357, 375, 380, 382, 384, 390, 397, 406, 407, 468, 470, 483, 484, 538, 538, 543, 549, 587, 593, 669, 672, 716, 718, 721, 726, 821, 825, 868, 870, 887, 890, 905, 909, 912, 949, 952, 960, 983, 990], "q = (1/2, 1/2, 0)": [44, 60, 61, 65, 74, 77, 83, 88, 101, 107, 113, 113, 116, 120, 120, 123, 131, 131, 139, 143, 144, 152, 161, 161, 166, 168, 173, 176, 180, 183, 186, 187, 195, 200, 205, 207, 212, 215, 218, 222, 250, 250, 268, 272, 281, 281, 286, 287, 294, 298, 321, 331, 338, 341, 344, 350, 360, 362, 374, 376, 383, 383, 390, 398, 403, 405, 473, 477, 482, 486, 535, 538, 546, 547, 587, 590, 671, 671, 713, 717, 737, 755, 807, 820, 860, 866, 872, 876, 915, 918, 929, 932, 958, 964, 984, 989], "q = (1/2, 1/2, 1/2)": [54, 56, 65, 67, 74, 79, 82, 82, 94, 98, 111, 115, 116, 123, 128, 131, 134, 135, 139, 142, 144, 148, 158, 160, 162, 167, 172, 175, 183, 183, 188, 190, 196, 197, 205, 207, 211, 215, 220, 222, 243, 245, 269, 276, 282, 282, 285, 287, 295, 299, 324, 326, 341, 343, 345, 347, 358, 359, 371, 372, 383, 384, 391, 400, 402, 406, 469, 470, 484, 486, 537, 540, 544, 547, 589, 596, 678, 688, 708, 711, 722, 729, 813, 816, 860, 871, 884, 888, 903, 914, 924, 944, 958, 961, 984, 993]}, "dispersion_cm-1": {"(ζ, 0, 0)": {"ζ = 0": [0, 0, 0, 71, 77, 85, 91, 97, 107, 109, 110, 112, 115, 120, 124, 126, 126, "…", 945, 966, 970, 974, 987], "ζ = 1/4*": [19, 27, 35, 73, 77, 86, 90, 94, 104, 109, 112, 114, 116, 120, 123, "…", 943, 964, 971, 974, 987], "ζ = 1/2": [31, 42, 53, 75, 77, 84, 88, 92, 101, 112, 112, 116, 118, 120, 121, "…", 943, 961, 971, 974, 988]}, "(0, ζ, 0)": {"ζ = 0": [0, 0, 0, 71, 75, 86, 91, 97, 107, 109, 110, 112, 115, 120, 124, 126, 126, "…", 949, 958, 970, 979, 987], "ζ = 1/4*": [24, 30, 60, 71, 73, 82, 86, 94, 96, 101, 106, 112, 114, 120, 122, "…", 951, 957, 965, 981, 988], "ζ = 1/2": [43, 52, 60, 63, 72, 78, 79, 82, 104, 104, 108, 110, 120, 120, 124, "…", 954, 956, 961, 982, 989]}, "(0, 0, ζ)": {"ζ = 0": [0, 0, 0, 71, 75, 85, 91, 97, 108, 109, 110, 112, 116, 120, 124, 126, 128, "…", 950, 960, 970, 976, 987], "ζ = 1/4*": [22, 30, 45, 62, 77, 84, 95, 97, 99, 102, 109, 111, 115, 118, 122, "…", 949, 960, 970, 976, 987], "ζ = 1/2": [39, 45, 49, 73, 80, 81, 88, 95, 97, 101, 103, 107, 116, 117, 119, "…", 948, 960, 971, 976, 988]}}, "density_of_states": {"bin_width_cm-1": 50, "percent_of_modes": [2, 8, 12, 13, 8, 8, 7, 8, 2, 4, 3, 2, 1, 2, 3, 0, 2, 4, 4, 4]}, "mean_frequency_cm-1": 380, "mean_frequency_by_element_cm-1": {"Sr": 132, "Mo": 275, "Se": 260, "O": 444}, "debye_temperature_of_the_mean_frequency_K": 730, "widest_gap_cm-1": 54, "branch_groups": [{"branches": 50, "range_cm-1": [0, 303], "kinetic_energy_percent": {"O": 53, "Se": 18, "Mo": 17, "Sr": 12}}, {"branches": 16, "range_cm-1": [314, 408], "kinetic_energy_percent": {"O": 82, "Mo": 13}}, {"branches": 4, "range_cm-1": [462, 487], "kinetic_energy_percent": {"O": 95}}, {"branches": 12, "range_cm-1": [532, 772], "kinetic_energy_percent": {"O": 86, "Se": 12}}, {"branches": 2, "range_cm-1": [802, 848], "kinetic_energy_percent": {"O": 89}}, {"branches": 12, "range_cm-1": [858, 993], "kinetic_energy_percent": {"O": 87}}], "zero_point_energy_meV_per_atom": 70.7, "vibrational_free_energy_meV_per_atom": {"50 K": 70, "100 K": 68, "200 K": 58, "298 K": 40, "600 K": -50, "1000 K": -225}, "vibrational_entropy_J_per_K_mol_atoms": {"50 K": 1.8, "100 K": 6.0, "200 K": 14.2, "298 K": 21.0, "600 K": 35.6, "1000 K": 47.5}, "isochoric_heat_capacity_J_per_K_mol_atoms": {"50 K": 3.6, "100 K": 8.8, "200 K": 15.1, "298 K": 18.5, "600 K": 22.7, "1000 K": 24.0}, "isochoric_specific_heat_at_298_K_J_per_g_K": 0.483, "mean_on_site_force_constant_N_per_m": {"Sr": 109, "Mo": 778, "Se": 538, "O": 257}, "rms_displacement_along_one_axis_at_298_K_Å": {"Sr": 0.103, "Mo": 0.083, "Se": 0.088, "O": 0.111}, "rms_displacement_along_one_axis_at_0_K_Å": {"Sr": 0.043, "Mo": 0.035, "Se": 0.038, "O": 0.062}, "rms_displacement_by_axis_at_298_K_Å": {"Sr": {"a": 0.12, "b": 0.082, "c": 0.088}, "Mo": {"a": 0.088, "b": 0.072, "c": 0.087}, "Se": {"a": 0.092, "b": 0.083, "c": 0.09}, "O": {"a": 0.117, "b": 0.102, "c": 0.108}}}, "ground_state": {"method": "r²SCAN+rVV10", "program": "dft", "energy_above_hull_meV_per_atom": 0, "magnetic_order": "none"}, "notes_on_the_results": {"notes": ["The zone's boundary is listed only where a wave doubles the cell. The softest mode there has 38% of its kinetic energy on Sr, 25% on Se, 25% on O and 12% on Mo. Sr moves furthest."]}, "run_times": {"this_property": ["r²SCAN+rVV10 single point, 433 runs: from 27 s (32 atoms, 4×4×4 k-mesh) to 2.9 min (64 atoms, 32 k-points) on 16 vCPUs (Intel Xeon), summing to 8.4 h.", "r²SCAN DFPT permittivity and Born charges with their ground state (32 atoms, 36 k-points, further k-points of its own for the field's response): 75 s on 16 vCPUs (Intel Xeon).", "phonopy, phonon spectrum and thermal properties from given force constants (32 atoms): 15 s on 4 vCPUs (AMD EPYC).", "phonopy, phonon density of states from given force constants (32 atoms): 6 s on 4 vCPUs (AMD EPYC).", "phonopy, phonon dispersion from given force constants (32 atoms): 2 s on 4 vCPUs (AMD EPYC).", "Together these used 135 vCPU-hours."]}}